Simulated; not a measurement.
{"series": "Ions by the loss of I from CoI(CO)ₙ, in the gas", "what_changes": "the number of CO ligands, n", "about": "These values are gathered from the members' own records, and the series may have further members that aren't given here. A pair of members is compared in the methods that have both. The methods disagree on it if two put it in opposite orders, each by more than any stated margin, and it's otherwise too close to tell if one is within that margin. Signs are counted likewise. A percentage is null where the mean size is within the margin. Agreement between methods doesn't show that they're right.", "quantities": [{"quantity": "the threshold at 0 K of dissociative attachment, with the electron on what is lost, in eV", "methods_and_checks": ["A threshold is the least energy that an electron has to bring for the parts at rest, with no barrier or resonance calculated, and a negative one means that the step gives out energy. Single points in PySCF, in a triple-zeta basis with diffuse functions (quadruple zeta for CCSD(T)), on ωB97X-D3(BJ) structures, with a shared spin–orbit shift and, unless the value is vertical, zero-point energy. A member may never have been made. Each ion has the lowest form that any start reached. Other isomers weren't searched for, and may lie lower. Thresholds of attachment aren't checked against measurements."], "members": [{"member": "e⁻ + CoI → Co + I⁻", "ωB97M-V": 0.01, "PBE0-D3(BJ)": -0.19, "r²SCAN-D4": -0.21, "B2GP-PLYP-D3(BJ)": -0.08, "CCSD(T)": -0.09}, {"member": "e⁻ + CoI(CO) → Co(CO) + I⁻", "note": "In ωB97M-V, Co(CO) is a mixture of spins (⟨S²⟩ is 0.99, against 0.75 for a pure doublet), and no energy is corrected for that.", "ωB97M-V": 0.55, "PBE0-D3(BJ)": 0.63, "r²SCAN-D4": 0.46, "B2GP-PLYP-D3(BJ)": 0.82, "CCSD(T)": 0.47}, {"member": "e⁻ + CoI(CO)2 → Co(CO)2 + I⁻", "note": "The double hybrid lies 0.76 eV outside the other functionals' range for this value. Either side may be wrong, as where one determinant describes a species badly. In the reference determinant of B2GP-PLYP-D3(BJ), Co(CO)2 is a mixture of spins (⟨S²⟩ is 0.92, against 0.75 for a pure doublet), which makes B2GP-PLYP-D3(BJ) less sure.", "ωB97M-V": -0.18, "PBE0-D3(BJ)": -0.15, "r²SCAN-D4": -0.26, "B2GP-PLYP-D3(BJ)": -1.02, "CCSD(T)": -0.44}, {"member": "e⁻ + CoI(CO)3 → Co(CO)3 + I⁻", "note": "The methods disagree on the spin of CoI(CO)3: the singlet is lower in B2GP-PLYP-D3(BJ), by up to 0.24 eV. The relaxed CoI(CO)3 is taken as the triplet in every method. In the reference determinant of CCSD(T), Co(CO)3 is a mixture of spins (⟨S²⟩ is 1.08, against 0.75 for a pure doublet), which makes CCSD(T) and B2GP-PLYP-D3(BJ) less sure.", "ωB97M-V": -0.47, "PBE0-D3(BJ)": -0.55, "r²SCAN-D4": -0.72, "B2GP-PLYP-D3(BJ)": -0.22, "CCSD(T)": -0.56}], "agreement": {"margin": 0.05, "all methods": {"on_each_member's_sign": {"agree": 3, "disagree": 0, "too_close_to_tell": 1}, "on_each_pair's_order": {"agree": 4, "disagree": 1, "too_close_to_tell": 1}}, "PBE0-D3(BJ) against ωB97M-V": {"on_each_member's_sign": {"agree": 3, "disagree": 0, "too_close_to_tell": 1}, "on_each_pair's_order": {"agree": 5, "disagree": 0, "too_close_to_tell": 1}, "mean_difference": -0.0425, "mean_absolute_difference_as_percent_of_the_mean_size": 32.2, "mean_absolute_difference_in_changes_between_members_as_percent_of_their_mean_size": 29.2}, "r²SCAN-D4 against ωB97M-V": {"on_each_member's_sign": {"agree": 3, "disagree": 0, "too_close_to_tell": 1}, "on_each_pair's_order": {"agree": 5, "disagree": 0, "too_close_to_tell": 1}, "mean_difference": -0.16, "mean_absolute_difference_as_percent_of_the_mean_size": 52.9, "mean_absolute_difference_in_changes_between_members_as_percent_of_their_mean_size": 19.7}, "B2GP-PLYP-D3(BJ) against ωB97M-V": {"on_each_member's_sign": {"agree": 3, "disagree": 0, "too_close_to_tell": 1}, "on_each_pair's_order": {"agree": 5, "disagree": 1}, "mean_difference": -0.103, "mean_absolute_difference_as_percent_of_the_mean_size": 119.8, "mean_absolute_difference_in_changes_between_members_as_percent_of_their_mean_size": 112.9}, "CCSD(T) against ωB97M-V": {"on_each_member's_sign": {"agree": 3, "disagree": 0, "too_close_to_tell": 1}, "on_each_pair's_order": {"agree": 6, "disagree": 0}, "mean_difference": -0.133, "mean_absolute_difference_as_percent_of_the_mean_size": 43.8, "mean_absolute_difference_in_changes_between_members_as_percent_of_their_mean_size": 16.9}}}, {"quantity": "the threshold at 0 K of dissociative ionisation, in eV", "methods_and_checks": ["A threshold is the least energy that an electron has to bring for the parts at rest, with no barrier or resonance calculated, and a negative one means that the step gives out energy. Single points in PySCF, in a triple-zeta basis with diffuse functions (quadruple zeta for CCSD(T)), on ωB97X-D3(BJ) structures, with a shared spin–orbit shift and, unless the value is vertical, zero-point energy. A member may never have been made. Each ion has the lowest form that any start reached. Other isomers weren't searched for, and may lie lower. The check that follows covers only the members that are marked as within it. On 16 measured thresholds of dissociative ionisation (of halomethanes, three hydrides and three carbonyls), ωB97M-V is off by a mean of 0.25 eV (2.1%), which passes the limit of 3% that was set beforehand, as do its trends."], "members": [{"member": "e⁻ + CoI → Co⁺ + I + 2 e⁻", "note": "The spin–orbit shift, which is only rough for a transition metal's ions, is 0.33 eV for this value.", "ωB97M-V": 10.18, "PBE0-D3(BJ)": 10.4, "r²SCAN-D4": 10.78, "B2GP-PLYP-D3(BJ)": 10.25, "CCSD(T)": 10.24}, {"member": "e⁻ + CoI(CO) → Co(CO)⁺ + I + 2 e⁻", "ωB97M-V": 10.08, "PBE0-D3(BJ)": 10.38, "r²SCAN-D4": 10.74, "B2GP-PLYP-D3(BJ)": 10.38, "CCSD(T)": 10.35}, {"member": "e⁻ + CoI(CO)2 → Co(CO)2⁺ + I + 2 e⁻", "ωB97M-V": 9.4, "PBE0-D3(BJ)": 9.67, "r²SCAN-D4": 10.08, "B2GP-PLYP-D3(BJ)": 9.64, "CCSD(T)": 9.65}, {"member": "e⁻ + CoI(CO)3 → Co(CO)3⁺ + I + 2 e⁻", "note": "The methods disagree on the spin of CoI(CO)3: the singlet is lower in B2GP-PLYP-D3(BJ), by up to 0.24 eV. The relaxed CoI(CO)3 is taken as the triplet in every method. ωB97M-V is 0.36 eV from CCSD(T) for this value, so the main value is unsure.", "ωB97M-V": 9.31, "PBE0-D3(BJ)": 9.64, "r²SCAN-D4": 10.1, "B2GP-PLYP-D3(BJ)": 9.68, "CCSD(T)": 9.68}], "agreement": {"margin": 0.05, "all methods": {"on_each_member's_sign": {"agree": 4, "disagree": 0}, "on_each_pair's_order": {"agree": 4, "disagree": 1, "too_close_to_tell": 1}}, "PBE0-D3(BJ) against ωB97M-V": {"on_each_member's_sign": {"agree": 4, "disagree": 0}, "on_each_pair's_order": {"agree": 4, "disagree": 0, "too_close_to_tell": 2}, "mean_difference": 0.28, "mean_absolute_difference_as_percent_of_the_mean_size": 2.9, "mean_absolute_difference_in_changes_between_members_as_percent_of_their_mean_size": 10.9}, "r²SCAN-D4 against ωB97M-V": {"on_each_member's_sign": {"agree": 4, "disagree": 0}, "on_each_pair's_order": {"agree": 4, "disagree": 0, "too_close_to_tell": 2}, "mean_difference": 0.682, "mean_absolute_difference_as_percent_of_the_mean_size": 7.0, "mean_absolute_difference_in_changes_between_members_as_percent_of_their_mean_size": 17.9}, "B2GP-PLYP-D3(BJ) against ωB97M-V": {"on_each_member's_sign": {"agree": 4, "disagree": 0}, "on_each_pair's_order": {"agree": 4, "disagree": 1, "too_close_to_tell": 1}, "mean_difference": 0.245, "mean_absolute_difference_as_percent_of_the_mean_size": 2.5, "mean_absolute_difference_in_changes_between_members_as_percent_of_their_mean_size": 29.2}, "CCSD(T) against ωB97M-V": {"on_each_member's_sign": {"agree": 4, "disagree": 0}, "on_each_pair's_order": {"agree": 4, "disagree": 1, "too_close_to_tell": 1}, "mean_difference": 0.237, "mean_absolute_difference_as_percent_of_the_mean_size": 2.4, "mean_absolute_difference_in_changes_between_members_as_percent_of_their_mean_size": 28.9}}}, {"quantity": "the threshold at 0 K of dissociative attachment, with the electron on what remains, in eV", "methods_and_checks": ["A threshold is the least energy that an electron has to bring for the parts at rest, with no barrier or resonance calculated, and a negative one means that the step gives out energy. Single points in PySCF, in a triple-zeta basis with diffuse functions (quadruple zeta for CCSD(T)), on ωB97X-D3(BJ) structures, with a shared spin–orbit shift and, unless the value is vertical, zero-point energy. A member may never have been made. Each ion has the lowest form that any start reached. Other isomers weren't searched for, and may lie lower. Thresholds of attachment aren't checked against measurements."], "members": [{"member": "e⁻ + CoI → Co⁻ + I", "note": "The spin–orbit shift, which is only rough for a transition metal's ions, is 0.28 eV for this value.", "ωB97M-V": 1.93, "PBE0-D3(BJ)": 1.91, "r²SCAN-D4": 1.89, "B2GP-PLYP-D3(BJ)": 1.97, "CCSD(T)": 1.78}, {"member": "e⁻ + CoI(CO) → Co(CO)⁻ + I", "note": "ωB97M-V is 0.42 eV from CCSD(T) for this value, so the main value is unsure. In ωB97M-V, Co(CO)⁻ is a mixture of spins (⟨S²⟩ is 2.25, against 2.00 for a pure triplet), and no energy is corrected for that.", "ωB97M-V": 2.86, "PBE0-D3(BJ)": 2.79, "r²SCAN-D4": 2.47, "B2GP-PLYP-D3(BJ)": 2.93, "CCSD(T)": 2.44}, {"member": "e⁻ + CoI(CO)2 → Co(CO)2⁻ + I", "note": "The methods disagree on the spin of Co(CO)2⁻: the triplet is lower in B2GP-PLYP-D3(BJ), by up to 0.11 eV. The relaxed Co(CO)2⁻ is taken as the singlet in every method. In ωB97M-V, Co(CO)2⁻ is a mixture of spins (⟨S²⟩ is 1.20, against 0.00 for a pure singlet), and no energy is corrected for that.", "ωB97M-V": 2.06, "PBE0-D3(BJ)": 1.94, "r²SCAN-D4": 1.71, "B2GP-PLYP-D3(BJ)": 2.35, "CCSD(T)": 1.87}, {"member": "e⁻ + CoI(CO)3 → Co(CO)3⁻ + I", "note": "The methods disagree on the spin of CoI(CO)3: the singlet is lower in B2GP-PLYP-D3(BJ), by up to 0.24 eV. The relaxed CoI(CO)3 is taken as the triplet in every method. ωB97M-V is 1.03 eV from CCSD(T) for this value, so the main value is unsure. Its own record has more doubts.", "ωB97M-V": 1.18, "PBE0-D3(BJ)": 0.9, "r²SCAN-D4": 0.17, "B2GP-PLYP-D3(BJ)": -2.29, "CCSD(T)": 0.15}], "agreement": {"margin": 0.05, "all methods": {"on_each_member's_sign": {"agree": 3, "disagree": 1}, "on_each_pair's_order": {"agree": 5, "disagree": 1}}, "PBE0-D3(BJ) against ωB97M-V": {"on_each_member's_sign": {"agree": 4, "disagree": 0}, "on_each_pair's_order": {"agree": 5, "disagree": 0, "too_close_to_tell": 1}, "mean_difference": -0.122, "mean_absolute_difference_as_percent_of_the_mean_size": 6.1, "mean_absolute_difference_in_changes_between_members_as_percent_of_their_mean_size": 16.1}, "r²SCAN-D4 against ωB97M-V": {"on_each_member's_sign": {"agree": 4, "disagree": 0}, "on_each_pair's_order": {"agree": 5, "disagree": 1}, "mean_difference": -0.447, "mean_absolute_difference_as_percent_of_the_mean_size": 22.3, "mean_absolute_difference_in_changes_between_members_as_percent_of_their_mean_size": 57.1}, "B2GP-PLYP-D3(BJ) against ωB97M-V": {"on_each_member's_sign": {"agree": 3, "disagree": 1}, "on_each_pair's_order": {"agree": 6, "disagree": 0}, "mean_difference": -0.767, "mean_absolute_difference_as_percent_of_the_mean_size": 48.2, "mean_absolute_difference_in_changes_between_members_as_percent_of_their_mean_size": 218.8}, "CCSD(T) against ωB97M-V": {"on_each_member's_sign": {"agree": 4, "disagree": 0}, "on_each_pair's_order": {"agree": 6, "disagree": 0}, "mean_difference": -0.447, "mean_absolute_difference_as_percent_of_the_mean_size": 22.3, "mean_absolute_difference_in_changes_between_members_as_percent_of_their_mean_size": 55.5}}}]}